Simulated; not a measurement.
{"material": "amorphous SiO₂/largely crystalline HfO₂ with an oxide layer of 50% Po and 50% Zr", "family": "dipole layers between amorphous silica and largely crystalline hafnia", "design": {"dopant": "Zr", "codopant": "Po", "share": 50}, "added_cations_1e14_per_cm2": {"Po": 3.63, "Zr": 3.63}, "method": "Learned potentials made this structure. NEP89 quenched the two films, and PET-MAD relaxed them, and then, with every mass set to 25 u, melted the middle of the stack at 5000 K, held it at 3200 K for 4.5 ps, cooled it to 1400 K in 9 ps and then to 100 K, and relaxed it. r²SCAN at 500 eV (PAW, Γ point, dipole correction) then relaxed it for up to 12 steps, towards 0.12 eV/Å. Atoms tagged 0 stayed where the potentials put them, and those tagged 2 moved as one body. The undoped stacks' and crystalline oxides' values were calculated beforehand in the DFT code, with the same PAW files. A threshold shift is the vacuum step of a blank, which is the same stack with a layer of HfO₂, less this stack's.", "check_against_measurements": "This method missed its check: for six elements, differences between mean shifts were 0.32 V off, where 0.25 was allowed and predicting no change gives 0.44. That supports a large change's direction, and not its size. The other quantities are unchecked. No measured shift was compared for Po. No measured shift was compared for Zr.", "limits": "There is no silicon channel, gate metal or fixed charge, and the layer was put at the interface by hand. The potentials have no explicit long-range electrostatics. PET-MAD's energies favour large dipoles more than r²SCAN's do, so it probably exaggerates differences between layers. The slab's free faces can set its gap. The melt's height is fixed by an assumed volume for each oxide, which the added thickness mostly repeats.", "note": "This is one small glass. Its step scatters from glass to glass by 0.6 to 1.2 V, depending on the layer, so only the mean of many is a prediction. A state's shares are as the DFT code divides it among the atoms, and another division would give other shares.", "zero_of_the_shifts": "The blank only adds HfO₂ to HfO₂, which should shift nothing, yet its vacuum step lies 0.26 ± 0.05 V from that of the stack with no layer, for an unknown cause. So the zero of these shifts is unsure by about that much, and those from the blank were mostly more negative than the measured ones.", "threshold_shift_of_all_cells_V": {"mean": -0.656, "standard_error": 0.065, "cells": 125, "mean_from_the_stack_with_no_layer": -0.385}, "r2SCAN": {"vacuum_step_hafnia_less_silica_eV": -1.692, "slab_gap_eV": 3.991, "highest_filled_state_shares": {"Si": 0.01, "O": 0.91, "Hf": 0.02, "Zr": 0.02, "Po": 0.04}, "lowest_empty_state_shares": {"Si": 0.01, "O": 0.46, "Hf": 0.08, "Zr": 0.03, "Po": 0.41}, "threshold_shift_V": 0.066, "largest_force_left_eV_per_angstrom": 0.494, "dopants": {"Po": {"effective_coordination_number": 3.52, "oxygen_bond_angstrom": 2.051, "share_of_its_oxygens_on_Si": 0.43, "share_of_its_oxygens_on_Hf": 0.36}, "Zr": {"effective_coordination_number": 4.85, "oxygen_bond_angstrom": 2.042, "share_of_its_oxygens_on_Si": 0.25, "share_of_its_oxygens_on_Hf": 0.6}}, "Si_O_Si_bridges": 43, "oxygens_on_one_Si": 10, "O_O_bonds": 0}, "structure_from_the_learned_potentials": {"cell_angstrom": [10.5, 10.5, 29.0], "elements": "Si Si O O Si O O Si O Si Si Si O O O O Si Si O O O O Si O O O O O Si O Si O O O O O Si O Si O Si O O O O O O O O O Si O Si Si Si Si O Si O O O O O Si Si O O O O O O Si O O O O O O Hf O O O O O Hf O O Hf O Hf O O Hf O O O Hf Hf O Hf Hf O O Hf O O O O Hf Hf O Hf Hf Hf O O O O Hf O O O O O O O Hf O Hf Hf O O Hf O O O O Hf Hf Hf O Hf O O O Zr O O O Po O O Po O Zr O Zr O O O Zr O O O O Po Po O", "tags": "100111101110010111010010101001011010100111000111111010001110000100111010112212212112222221111121121222211212222121211112221111112122212121211122111111111111111111111111", "positions_angstrom": [[8.059, 2.3, 14.519], [10.06, 7.42, 6.107], [2.42, 7.739, 7.246], [3.612, 8.075, 9.611], [10.184, 1.198, 12.806], [0.692, 3.659, 9.187], [6.656, 5.615, 10.05], [6.4, 3.985, 6.654], [5.268, 9.9, 10.113], [4.274, 3.808, 11.212], [7.822, 2.137, 11.434], [7.18, 6.887, 5.801], [9.618, 8.591, 7.159], [3.454, 1.024, 12.46], [2.889, 2.609, 8.17], [0.786, 9.212, 9.639], [4.924, 1.592, 12.926], [7.723, 4.6, 9.402], [6.654, 5.325, 5.711], [5.242, 2.56, 11.606], [2.307, 5.9, 5.45], [6.117, 7.909, 5.07], [6.108, 6.02, 11.508], [0.992, 3.598, 6.644], [4.403, 4.226, 9.683], [8.722, 7.001, 5.241], [0.849, 6.501, 9.8], [6.251, 1.048, 8.218], [8.091, 9.01, 7.524], [4.734, 5.158, 12.002], [3.432, 8.661, 8.096], [1.909, 0.94, 10.388], [5.562, 7.066, 14.649], [0.709, 1.144, 8.091], [7.644, 3.327, 10.39], [4.889, 4.062, 7.223], [0.161, 5.003, 9.986], [2.571, 5.163, 7.924], [4.986, 8.916, 5.695], [5.726, 7.552, 11.252], [1.514, 0.061, 9.064], [2.754, 3.338, 11.438], [0.806, 8.001, 5.203], [0.138, 6.085, 6.868], [6.625, 2.439, 6.073], [4.758, 8.243, 19.447], [7.247, 0.813, 10.763], [0.2, 4.682, 11.551], [4.778, 2.716, 14.132], [9.164, 5.265, 9.438], [4.597, 8.601, 10.81], [2.778, 10.134, 8.089], [0.449, 7.88, 10.587], [1.266, 2.675, 7.979], [3.678, 4.028, 8.29], [6.469, 0.862, 6.593], [6.991, 5.643, 12.793], [2.275, 1.82, 11.692], [7.38, 2.406, 13.001], [7.447, 4.266, 7.853], [7.717, 10.283, 6.537], [4.834, 8.659, 7.302], [3.55, 8.438, 5.009], [6.603, 0.072, 9.503], [1.484, 5.181, 6.698], [7.299, 7.582, 7.287], [5.76, 0.338, 13.329], [7.716, 9.49, 9.012], [9.418, 1.939, 11.604], [5.354, 0.035, 5.668], [3.85, 8.837, 12.22], [2.321, 7.546, 5.631], [1.198, 7.921, 12.068], [2.622, 2.485, 18.266], [3.564, 4.466, 23.94], [6.009, 7.961, 23.988], [7.566, 0.999, 20.334], [6.329, 6.209, 22.176], [7.446, 0.961, 22.456], [5.971, 4.62, 16.293], [3.608, 6.206, 21.979], [9.483, 1.476, 14.251], [9.143, 6.738, 14.304], [8.863, 9.708, 21.979], [7.446, 4.46, 22.462], [8.817, 7.961, 23.936], [3.563, 0.962, 23.931], [2.197, 7.958, 22.457], [6.004, 0.956, 23.981], [1.535, 4.485, 18.532], [3.569, 5.089, 14.781], [1.63, 4.352, 16.63], [8.711, 9.632, 19.703], [8.234, 6.199, 17.843], [8.81, 0.963, 23.932], [0.067, 1.002, 16.953], [1.01, 7.795, 18.585], [10.111, 6.209, 23.565], [0.21, 3.035, 19.132], [2.197, 4.46, 22.462], [4.862, 9.707, 23.559], [6.328, 2.711, 22.173], [1.083, 9.71, 22.178], [9.106, 7.428, 16.311], [2.408, 1.004, 20.384], [6.008, 4.456, 23.991], [10.125, 8.113, 20.037], [8.856, 2.714, 21.979], [4.86, 6.207, 23.567], [2.194, 0.961, 22.46], [3.607, 2.717, 21.981], [8.868, 6.404, 19.853], [7.449, 7.958, 22.461], [3.829, 2.527, 19.882], [1.078, 6.208, 22.17], [1.988, 9.683, 18.457], [2.338, 7.935, 20.371], [7.618, 7.976, 20.32], [8.903, 2.554, 19.86], [8.815, 4.466, 23.937], [3.61, 9.706, 21.975], [1.077, 2.709, 22.17], [5.432, 3.093, 18.882], [7.826, 2.765, 18.174], [2.831, 4.403, 20.204], [0.188, 5.842, 19.185], [1.082, 1.097, 18.608], [7.768, 10.432, 18.038], [10.11, 9.708, 23.566], [3.941, 6.479, 19.82], [0.759, 7.957, 23.987], [0.753, 0.961, 23.989], [4.859, 2.709, 23.566], [4.847, 0.688, 19.524], [0.758, 4.457, 23.987], [8.053, 4.488, 20.221], [3.566, 7.96, 23.93], [3.521, 9.656, 19.86], [10.108, 2.71, 23.564], [1.849, 5.868, 15.352], [5.586, 5.645, 19.249], [6.308, 1.306, 18.207], [6.333, 9.708, 22.168], [8.856, 6.211, 21.979], [0.637, 4.981, 14.153], [9.033, 10.499, 16.294], [2.79, 0.448, 15.168], [1.13, 1.878, 12.814], [8.318, 3.84, 14.918], [2.201, 9.24, 13.363], [7.5, 1.326, 15.679], [10.264, 10.13, 12.568], [5.944, 9.07, 14.714], [9.668, 8.855, 17.753], [6.746, 4.618, 18.069], [9.412, 7.819, 11.132], [5.465, 5.134, 14.449], [9.773, 9.088, 15.029], [2.62, 6.363, 18.31], [5.003, 1.194, 16.736], [9.194, 8.457, 13.05], [7.337, 8.86, 13.275], [10.056, 0.684, 19.827], [2.439, 7.755, 14.63], [0.557, 6.98, 16.67], [9.378, 4.915, 13.222], [3.48, 2.161, 15.803], [7.471, 8.712, 16.077]]}, "structure_after_r2SCAN": {"cell_angstrom": [10.5, 10.5, 29.0], "elements": "Si Si O O Si O O Si O Si Si Si O O O O Si Si O O O O Si O O O O O Si O Si O O O O O Si O Si O Si O O O O O O O O O Si O Si Si Si Si O Si O O O O O Si Si O O O O O O Si O O O O O O Hf O O O O O Hf O O Hf O Hf O O Hf O O O Hf Hf O Hf Hf O O Hf O O O O Hf Hf O Hf Hf Hf O O O O Hf O O O O O O O Hf O Hf Hf O O Hf O O O O Hf Hf Hf O Hf O O O Zr O O O Po O O Po O Zr O Zr O O O Zr O O O O Po Po O", "tags": "100111101110010111010010101001011010100111000111111010001110000100111010112212212112222221111121121222211212222121211112221111112122212121211122111111111111111111111111", "positions_angstrom": [[8.461, 2.553, 14.294], [10.06, 7.42, 6.107], [2.42, 7.739, 7.246], [3.662, 8.147, 9.638], [10.438, 1.096, 12.67], [0.691, 3.636, 9.18], [6.746, 5.444, 10.156], [6.4, 3.985, 6.654], [5.318, 9.976, 10.076], [4.305, 4.026, 11.196], [8.124, 2.152, 11.298], [7.18, 6.887, 5.801], [9.618, 8.591, 7.159], [3.746, 1.145, 12.229], [2.889, 2.609, 8.17], [0.791, 9.184, 9.637], [5.08, 1.88, 12.854], [7.854, 4.61, 9.355], [6.654, 5.325, 5.711], [5.418, 2.916, 11.612], [2.307, 5.9, 5.45], [6.117, 7.909, 5.07], [6.154, 6.094, 11.494], [0.992, 3.598, 6.644], [4.402, 4.356, 9.651], [8.722, 7.001, 5.241], [0.982, 6.407, 9.917], [6.251, 1.048, 8.218], [8.091, 9.01, 7.524], [4.671, 5.42, 11.95], [3.432, 8.661, 8.096], [1.974, 0.931, 10.363], [5.608, 7.406, 14.674], [0.709, 1.144, 8.091], [8.044, 3.247, 10.168], [4.889, 4.062, 7.223], [0.185, 4.967, 9.985], [2.571, 5.163, 7.924], [4.986, 8.916, 5.695], [5.913, 7.603, 11.03], [1.514, 0.046, 9.053], [2.82, 3.418, 11.39], [0.806, 8.001, 5.203], [0.138, 6.085, 6.868], [6.625, 2.439, 6.073], [4.796, 8.7, 19.264], [7.263, 0.91, 10.766], [0.062, 4.434, 11.499], [4.663, 2.98, 14.027], [9.242, 5.397, 9.371], [4.73, 8.656, 10.786], [2.778, 10.134, 8.089], [0.723, 7.842, 10.669], [1.266, 2.675, 7.979], [3.678, 4.028, 8.29], [6.469, 0.862, 6.593], [6.96, 5.764, 12.837], [2.45, 1.862, 11.59], [7.79, 2.738, 12.8], [7.447, 4.266, 7.853], [7.717, 10.283, 6.537], [4.834, 8.659, 7.302], [3.55, 8.438, 5.009], [6.664, 0.126, 9.505], [1.484, 5.181, 6.698], [7.299, 7.582, 7.287], [6.064, 0.805, 13.407], [7.773, 9.526, 9.022], [9.654, 1.648, 11.394], [5.354, 0.035, 5.668], [4.269, 8.965, 12.317], [2.321, 7.546, 5.631], [1.854, 8.005, 11.811], [2.698, 2.977, 18.126], [3.644, 4.947, 23.818], [6.089, 8.441, 23.866], [7.628, 1.474, 20.198], [6.409, 6.689, 22.054], [7.526, 1.441, 22.334], [6.392, 4.923, 16.101], [3.688, 6.686, 21.857], [9.631, 1.388, 14.05], [8.971, 7.018, 14.459], [8.943, 10.189, 21.857], [7.527, 4.94, 22.34], [8.897, 8.441, 23.814], [3.643, 1.442, 23.809], [2.278, 8.438, 22.335], [6.084, 1.437, 23.858], [1.57, 4.939, 18.38], [3.611, 5.353, 14.978], [1.385, 4.752, 16.498], [8.798, 10.092, 19.591], [8.289, 6.636, 17.821], [8.891, 1.443, 23.81], [0.247, 1.386, 16.793], [1.084, 8.274, 18.469], [10.191, 6.689, 23.443], [0.283, 3.494, 19.031], [2.278, 4.94, 22.34], [4.942, 10.187, 23.437], [6.408, 3.191, 22.051], [1.163, 10.19, 22.056], [9.109, 7.808, 16.307], [2.475, 1.491, 20.252], [6.088, 4.936, 23.869], [10.219, 8.587, 19.95], [8.936, 3.194, 21.857], [4.94, 6.688, 23.445], [2.274, 1.441, 22.338], [3.687, 3.197, 21.859], [8.975, 6.877, 19.782], [7.529, 8.439, 22.339], [3.886, 3.02, 19.752], [1.159, 6.688, 22.048], [2.076, 10.163, 18.336], [2.41, 8.395, 20.235], [7.704, 8.451, 20.2], [8.988, 3.018, 19.765], [8.895, 4.947, 23.815], [3.691, 10.187, 21.853], [1.158, 3.19, 22.048], [5.518, 3.546, 18.764], [7.93, 3.21, 18.087], [2.902, 4.887, 20.075], [0.279, 6.315, 19.113], [1.161, 1.582, 18.503], [7.866, 10.896, 17.913], [10.19, 10.188, 23.444], [3.974, 6.936, 19.664], [0.839, 8.437, 23.865], [0.834, 1.441, 23.867], [4.94, 3.19, 23.444], [4.908, 1.162, 19.421], [0.838, 4.937, 23.865], [8.096, 4.958, 20.103], [3.647, 8.44, 23.808], [3.603, 10.122, 19.737], [10.189, 3.19, 23.442], [1.885, 6.265, 15.313], [5.593, 6.099, 19.051], [6.413, 1.754, 18.157], [6.414, 10.188, 22.046], [8.937, 6.691, 21.857], [0.814, 5.785, 13.782], [9.151, 10.89, 16.201], [3.308, 0.414, 14.92], [1.364, 1.826, 12.788], [9.194, 3.966, 14.587], [2.456, 9.383, 13.228], [7.772, 1.852, 15.556], [10.614, 10.02, 12.531], [6.008, 9.424, 14.572], [9.733, 9.308, 17.698], [6.853, 5.046, 18.008], [9.788, 7.67, 11.494], [5.473, 5.51, 14.469], [9.879, 9.383, 15.01], [2.677, 6.796, 18.118], [5.15, 1.609, 16.622], [9.2, 8.644, 13.195], [7.342, 9.106, 13.103], [10.123, 1.162, 19.694], [2.648, 8.071, 14.65], [0.577, 7.414, 16.596], [9.521, 5.328, 13.067], [3.53, 2.218, 15.629], [7.543, 9.197, 15.932]]}, "run_times": ["melt and quench of 2 cells with the learned potential PET-MAD, 64 runs (168 atoms): 2,238 to 5,325 s each on 4 vCPUs (AMD EPYC, Intel Xeon).", "r²SCAN relaxation, 127 runs (168 atoms): 553 to 5,381 s each on 16 vCPUs (AMD EPYC, Intel Xeon).", "HSE06 single point, 4 runs (168 atoms): 785 to 1,457 s each on 16 vCPUs (AMD EPYC, Intel Xeon)."]}